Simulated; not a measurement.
{"formula": "CaYbAsBr", "space_group": "R3m", "property": "band gap", "method": {"name": "HSE06, without phonons or spin–orbit coupling, but for the values that name the coupling", "program": "dft", "known_error": "In our tests on two compounds of divalent ytterbium, HSE06's gap without spin–orbit coupling was 0.3 and 0.85 eV narrower than the measured one."}, "notes": ["The change that spin–orbit coupling makes to the gap is from HSE06 made self-consistent with it.", "HSE06 puts ytterbium's filled 4f levels too high, so a gap that starts from them is too narrow, and far too narrow with the coupling.", "Coordinates of k are in the reciprocal axes of the conventional cell.", "The remaining notes are on the crystal's structure and ground state.", "r²SCAN binds trivalent Yb too weakly, by about 0.6 eV for each Yb atom beyond its usual error, and divalent YbCl₂ by 0.4, in our tests against measurement."], "caution": "The crystal's structure or ground state is in some doubt; see the notes after the results.", "values": {"band_gap_eV": 1.36, "gap_type": "indirect", "valence_top_at": "Γ", "conduction_bottom_at": "zone-boundary point k = (0, 0.5, 1)", "least_direct_gap_eV": 1.55, "least_direct_gap_at": "zone-boundary point k = (0, 0.5, 1)", "band_gap_with_spin_orbit_eV": 0.92, "least_direct_gap_with_spin_orbit_eV": 1.01}, "structure": {"cell": {"a": 4.239, "c": 20.674}, "sites": [["Ca", "3a", 0, 0, 0], ["Yb", "3a", 0, 0, 0.4764], ["As", "3a", 0, 0, 0.7396], ["Br", "3a", 0, 0, 0.237]], "relaxed_in": "r²SCAN+rVV10", "starting_structure": "a calculated one from the Open Quantum Materials Database"}, "ground_state": {"method": "r²SCAN+rVV10", "program": "dft", "energy_above_hull_meV_per_atom": 29, "band_gap_eV": 0.0, "band_gap_with_spin_orbit_eV": 0.0, "magnetic_order": "none"}, "notes_on_the_results": {"notes": ["The structure was relaxed as a metal's, since r²SCAN+rVV10 leaves it no gap.", "The remaining notes are on the crystal's structure and ground state.", "r²SCAN puts ytterbium's filled 4f states too high, which often closes a gap. In that functional the crystal's electrons nearly fill whole bands, so the real one may well be a semiconductor.", "Spin–orbit coupling takes the ground state's density of states at the Fermi level from 0.37 to 0.64 per eV per atom. So large a change may come from a sharp peak, and is then unreliable."]}, "run_times": {"this_property": ["HSE06 single point with band energies (4 atoms, 196 k-points, bands at 2 k-points): 28 s on 16 vCPUs (AMD EPYC).", "r²SCAN+SOC single point with band energies (4 atoms, 256 k-points, with a search for the band edges over many further k-points): 8 s on 16 vCPUs (Intel Xeon).", "HSE06+SOC single point with band energies (4 atoms, 196 k-points, bands at 2 k-points): 3.2 min on 16 vCPUs (AMD EPYC).", "r²SCAN single point, 2 runs (4 atoms): 4 s (108 k-points) and 16 s (2,048 k-points) on 4 vCPUs (AMD EPYC).", "r²SCAN single point with band energies (4 atoms, 500 k-points, bands at 213 k-points): 12 s on 4 vCPUs (AMD EPYC).", "Together these used 63 vCPU-minutes."]}}